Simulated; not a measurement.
{"formula": "C7H7KO6S", "space_group": "P-1", "property": "surface energy and band edges", "of": {"face": "(0 0 1)", "termination": "2 O, with K at 0.19 Å beneath it as cut"}, "method": {"name": "r²SCAN+rVV10 on a slab, with HSE06 for the band edges that are marked so", "program": "dft", "known_error": "In our tests on ten faces, ionisation energies were on average 0.4 eV off in HSE06 and 0.8 in r²SCAN, and up to 1.1 and 1.7 too low (MgO), and seven faces' affinities 0.3 and 0.4 eV off on average, and up to 0.9 and 1.2; the surface energy is untested."}, "notes": ["The cut breaks 10.7 K–O (2.90 to 2.91 Å) bonds per nm², for the two new faces together.", "The slab is bare and stoichiometric. A learned potential (PET-OMat) chose its cut and starting positions, from which r²SCAN+rVV10 relaxed it, with its middle held. A reconstruction may have been missed.", "The remaining notes are on the crystal's structure and ground state.", "The gap in r²SCAN+rVV10 is typically 20 to 30% too narrow, by our tests."], "caution": "The crystal's structure or ground state is in some doubt; see the notes after the results.", "structure": {"cell": {"a": 5.941, "b": 6.537, "c": 12.358, "alpha": 92.8, "beta": 96.39, "gamma": 106.06}, "sites": [["K", "2i", 0.1013, 0.3149, 0.1086], ["H", "2i", 0.1899, 0.8581, 0.2483], ["H", "2i", 0.3358, 0.3584, 0.4679], ["H", "2i", 0.3585, 0.8747, 0.4417], ["H", "2i", 0.4066, 0.8323, 0.7132], ["H", "2i", 0.4204, 0.7381, 0.8746], ["H", "2i", 0.5081, 0.3822, 0.6636], ["H", "2i", 0.4781, 0.0114, 0.1302], ["C", "2i", 0.0208, 0.7539, 0.4981], ["C", "2i", 0.0755, 0.8082, 0.3103], ["C", "2i", 0.1172, 0.7603, 0.6147], ["C", "2i", 0.1683, 0.2651, 0.7183], ["C", "2i", 0.1696, 0.8167, 0.4186], ["C", "2i", 0.2232, 0.3157, 0.5312], ["C", "2i", 0.3187, 0.3271, 0.6397], ["O", "2i", 0.0072, 0.2959, 0.3137], ["O", "2i", 0.1511, 0.0988, 0.9062], ["O", "2i", 0.253, 0.4832, 0.907], ["O", "2i", 0.3508, 0.8314, 0.6331], ["O", "2i", 0.4639, 0.7056, 0.1406], ["O", "2i", 0.5247, 0.85, 0.8386], ["S", "2i", 0.2867, 0.2851, 0.8578]], "relaxed_in": "r²SCAN+rVV10", "starting_structure": "a measured one from the Crystallography Open Database", "slab": {"atoms": 88, "thickness_A": 24.5, "surface_cell": {"a": 5.94, "b": 6.54, "gamma": 106.1}}}, "values": {"surface_energy_J_per_m2": 0.18, "ionisation_energy_eV": 6.41, "electron_affinity_eV": 2.83, "ionisation_energy_hse06_eV": 6.85, "electron_affinity_hse06_eV": 2.49, "gap_at_face_eV": 3.58, "tensile_surface_stress_averaged_over_directions_N_per_m": 0.2, "outer_atoms_move_out_from_slab_middle_A": {"O": -0.02}}, "ground_state": {"method": "r²SCAN+rVV10", "program": "dft", "energy_above_hull_meV_per_atom": 145, "magnetic_order": "none"}, "notes_on_the_results": {"notes": ["The remaining notes are on the crystal's structure and ground state.", "Its volume ends 6% smaller than in the measured structure from which it began."]}, "run_times": {"this_property": ["The learned potential PET-OMat, first guess at the structure, which DFT may not use (44 atoms): 21 s on 4 vCPUs (Intel Xeon).", "The learned potential PET-OMat, screening and relaxations of candidate slabs, 4 runs: from 4.0 min (at most 128 atoms, 1 face) to 21 min (at most 200 atoms, 10 faces) on 16 vCPUs, summing to 46 min.", "r²SCAN+rVV10 relaxation in a fixed cell, 6 runs (cell with vacuum): from 20 s (44 atoms, 9 k-points, 8 steps) to 98 s (132 atoms, 6 k-points, 9 steps) on 16 vCPUs, summing to 6.2 min.", "r²SCAN+rVV10 single point, 12 runs: from 4 s (44 atoms, 6 k-points, cell with vacuum) to 63 s (132 atoms, 8 k-points, cell with vacuum) on 16 vCPUs, summing to 5.1 min.", "r²SCAN+rVV10 single point with band energies, 5 runs: from 3 s (44 atoms, 12 k-points, bands at 1 k-point) to 2.9 min (132 atoms, 8 k-points, bands at 22 k-points, cell with vacuum) on 16 vCPUs, summing to 5.3 min.", "HSE06 single point with band energies (44 atoms, 12 k-points, bands at 2 k-points): 33 s on 16 vCPUs (Intel Xeon).", "HSE06 single point, 3 runs (cell with vacuum): from 29 s (44 atoms, 6 k-points) to 71 s (88 atoms, 2 k-points) on 16 vCPUs, summing to 2.2 min.", "Together these used 17 vCPU-hours.", "These runs were for 3 cuts of its faces together."]}}